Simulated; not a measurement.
{"formula": "FrLaF4", "space_group": "Pnma", "property": "lattice thermal conductivity", "of": {"temperature_K": 600}, "method": {"name": "the phonons' Boltzmann equation with three-phonon, four-phonon and isotope scattering, and wave-like tunnelling between branches, on forces from r²SCAN", "program": "The DFT code, phono3py 4.13 and FourPhonon 1.3, with our own scripts for the force constants", "known_error": "In our tests near 300 K, some in PBEsol, crystals that were too anharmonic for this method or had imaginary modes came out at 0.3 to 4 times the measured value."}, "notes": ["The crystal is taken as perfectly ordered, and any mixing of its elements on one kind of site, as in a solid solution, would usually lower the conductivity, and greatly if their masses differ widely.", "Fr is taken as one isotope, and the defects that radioactive decay leaves in a real crystal, which lower its conductivity, are left out.", "Wavevectors q are in the reciprocal axes of the conventional cell.", "The vibrations are calculated without spin–orbit coupling, which can shift them with such heavy atoms.", "The remaining notes are on the crystal's structure and ground state.", "Nearly all the compounds of Fr from which the hull is built are copies of like elements' compounds, so a missing competing phase is likelier than usual.", "The gap of a halide in r²SCAN is typically 25 to 35% too narrow, by our tests.", "With spin–orbit coupling a gap in r²SCAN is usually too narrow, so it needn't be nearer the real one than the gap without."], "caution": "Some of these results are doubtful; see the notes after them.", "structure": {"cell": {"a": 6.706, "b": 3.904, "c": 17.182}, "sites": [["Fr", "4c", 0.229, 0.25, 0.1966], ["La", "4c", 0.2526, 0.25, 0.9475], ["F", "4c", 0.1086, 0.25, 0.8247], ["F", "4c", 0.1184, 0.25, 0.3801], ["F", "4c", 0.1287, 0.25, 0.5369], ["F", "4c", 0.4919, 0.25, 0.4495]], "relaxed_in": "r²SCAN", "starting_structure": "a guess, made by putting other elements into another crystal's structure, with its cell estimated from like compounds, by learned potentials and a fit to DFT's volumes"}, "values": {"conductivity_W_per_m_K": null}, "ground_state": {"method": "r²SCAN", "program": "dft", "energy_above_hull_meV_per_atom": 0, "magnetic_order": "none"}, "notes_on_the_results": {"notes": ["The conductivity isn't settled, since at 600 K the calculated widths of its phonons are on average 10.3% of their frequencies, and we trust this perturbation theory only up to 8%. The fitted force constants give no imaginary phonon.", "The solution itself came to 0.95 W/(m K), as a mean over directions. That and the figures below may be far off, and count as no values. In our tests, crystals that were too anharmonic mostly came out at 0.4 to 0.9 times their measured conductivities, but CuI at 4 times. The force constants were fitted to the forces in 58 randomly displaced supercells, with Born charges found by perturbation theory with r²SCAN.", "By direction, the solution came to 0.89 W/(m K) along a, 1.28 along b and 0.67 along c.", "The heat capacity is 2.16 MJ/(m³ K). In displacements as large as classical thermal motion's, the cubic forces are 29% of the harmonic ones. The strongest bonds set that figure, which says little of a loosely held atom. Over all the modes, most of which carry little heat, the phonons' widths are on average 10.3% of their frequencies. Four-phonon collisions make 15% of the scattering of those that carry the heat.", "Half of the heat is carried by phonons below 38 cm⁻¹, and nine tenths below 129, in a spectrum that reaches 406. Half is carried by free paths of over 4.9 nm, in modes that hold 1.4% of the heat capacity. Half is carried by phonons that are faster than 1.6 km/s, and half by those that live longer than 3.3 ps. These medians follow whichever modes still carry the heat, so more scattering can raise them.", "By frequency, in steps of 25 cm⁻¹ from zero, the shares of the heat are 29, 34, 15, 7, 4, 2, 1, 1 and 1%, with 5% above 225. By branch, counted from the lowest at each wavevector, the first 6 carry 14, 16, 11, 7, 5 and 3%, and the other 66 together 44%.", "These are the 8 modes with the largest shares of the heat on this mesh of 273 wavevectors, each with its number of equivalent wavevectors, its frequency, speed and lifetime, and their joint share: branch 3 at q = (1/7, 0, 0), ×2, 27 cm⁻¹, 3.6 km/s, 12 ps, 3.5%; branch 7 at q = (1/7, 0, 1/3), ×4, 36 cm⁻¹, 3.6 km/s, 6.3 ps, 3.0%; branch 4 at q = (0, 0, 1/3), ×2, 21 cm⁻¹, 3.1 km/s, 14 ps, 2.9%; branch 2 at q = (0, 0, 1/3), ×2, 14 cm⁻¹, 2.1 km/s, 26 ps, 2.4%; branch 2 at q = (1/7, 0, 0), ×2, 16 cm⁻¹, 2.2 km/s, 23 ps, 2.4%; branch 3 at q = (0, 1/13, 0), ×2, 25 cm⁻¹, 3.2 km/s, 11 ps, 2.1%; branch 2 at q = (0, 1/13, 1/3), ×4, 19 cm⁻¹, 1.9 km/s, 16 ps, 2.1%; branch 1 at q = (0, 0, 1/3), ×2, 10 cm⁻¹, 1.6 km/s, 35 ps, 1.8%. The modes nearest Γ also stand for the longer waves that the mesh misses, so their shares, and those of the lowest frequencies, depend on the mesh. The four-phonon rates are sampled at random, so the lifetime and share of a mode that is scattered mostly that way can be far off.", "It would be 12% higher without four-phonon scattering, the same with one isotope of each element, and the same by relaxation times, which treat every collision as resisting the flow. Tunnelling between modes gives 36% of it, or 0.34 W/(m K), which is left out of the shares of the heat above. Our own correction for the longest sound waves, which phono3py's mesh samples poorly, gives 9% of the conductivity. In grains of 100 nm, whose walls scatter every phonon, it is 0.87 W/(m K), or 92% as much. That includes 0.34 W/(m K) of tunnelling, which was calculated again with the walls' scattering added to the modes' widths. Of the heat in those grains, tunnelling aside, half is carried below 41 cm⁻¹ and nine tenths below 139, and the lowest three branches carry 36%. With tunnelling, the conductivity within such a grain is 0.80 W/(m K) along a, 1.21 along b and 0.59 along c. Tunnelling isn't calculated again for the mean values without four-phonon scattering and with one isotope of each element, but is held at 0.34 W/(m K).", "By the fitted force constants, the lowest optical mode at Γ is 27 cm⁻¹, moving the atoms mostly along b, with 96% of its kinetic energy on Fr; and the lowest mode of the waves that double the cell, at q = (0, 0, 1/2), is 15 cm⁻¹, moving the atoms mostly along b, with 55% of its kinetic energy on Fr, 29% on La and 16% on F. Under 40 cm⁻¹ the fit can be off by tens of cm⁻¹, and can hide a weak instability. A mode can be low because its atoms are heavy, so these shares needn't show which atom is held most loosely.", "At 600 K its phonons are strongly damped. Heat then also shifts their frequencies, which is left out, and can change the value by a third or more.", "A separate calculation of its harmonic spectrum, by frozen waves, found no imaginary mode at its own wavevectors."]}, "run_times": {"this_property": ["Drawing of randomly displaced supercells: 2 s on 4 vCPUs (AMD EPYC).", "r²SCAN single point, 62 runs: from 40 s (96 atoms, 2 k-points) to 2.9 min (96 atoms, 4 k-points) on 16 vCPUs, summing to 81 min.", "r²SCAN DFPT permittivity and Born charges with their ground state (24 atoms, 24 k-points): 4.8 min on 16 vCPUs (Intel Xeon).", "phono3py and FourPhonon, phonon Boltzmann transport with three-phonon scattering and randomly sampled four-phonon processes, after a fit of force constants to given forces (24 atoms, 273 three-phonon q-points): 5.8 min on 16 vCPUs (AMD EPYC).", "Together these used 25 vCPU-hours."]}}